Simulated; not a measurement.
{"formula": "Fe11Ga13O32", "space_group": "P-1", "property": "effective masses", "method": {"name": "r²SCAN+U without spin–orbit coupling or phonons, as the bare bands' conductivity masses, averaged over each edge's carriers at 300 K", "program": "The DFT code and BoltzTraP2 26.3.1"}, "notes": ["A carrier's mass is the harmonic mean over directions.", "The distance to the next band is the least at one k-point, among the states within 0.1 eV of the edge.", "A density-of-states mass is that of one band with both spins which would hold as many carriers.", "The moments are held in their order, which a real crystal may have lost at 300 K. Another order, even of nearly the same energy, can halve or double a heavy mass.", "Values are capped at 50 mₑ. A heavier mass is only rough, and the interpolation's noise can make it far too light.", "These masses can depend strongly on the U, and with the same U two codes differed by a quarter in one of our tests. Real carriers in such a crystal may hop as small polarons, which are left out.", "Coordinates of k are in the reciprocal axes of the conventional cell.", "The remaining notes are on the crystal's structure and ground state.", "In our tests on oxides, the gap in r²SCAN with a U missed measured ones by 0.5 eV on average, and was about as often too wide as too narrow.", "r²SCAN+U can choose the wrong magnetic order, or give one to a crystal that really has none.", "With a U, an order of the d orbitals can distort a crystal far more than it really does."], "caution": "Some of these results are doubtful; see the notes after them.", "values": {"electron_mass_mₑ": 5.2, "electron_masses_by_direction_mₑ": {"at 2° from a": 1.8, "at 5° from the normal to the ac plane": 26, "normal to the ab plane": "over 50"}, "electron_density_of_states_mass_mₑ": 4.5, "effective_density_of_conduction_states_at_300_K_per_cm3": 2.4e+20, "conduction_bottom_at": "zone-boundary point k = (0.5, 0, 0.5)", "distance_to_the_next_conduction_band_of_its_spin_eV": 0.08, "distance_to_the_conduction_bottom_of_the_other_spin_eV": 0.01, "hole_mass_mₑ": 12, "hole_masses_by_direction_mₑ": {"at 7° from [1−10]": 4.6, "at 6° from [110]": 28, "normal to the ab plane": "over 50"}, "hole_density_of_states_mass_mₑ": 4.9, "effective_density_of_valence_states_at_300_K_per_cm3": 2.7e+20, "valence_top_at": "zone-boundary point k = (0, 0.5, 0.5)", "distance_to_the_next_valence_band_of_its_spin_eV": 0.03, "distance_to_the_valence_top_of_the_other_spin_eV": 0.06}, "structure": {"cell": {"a": 5.838, "b": 5.885, "c": 19.864, "alpha": 82.14, "beta": 81.63, "gamma": 60.85}, "sites": [["Fe", "1a", 0, 0, 0], ["Fe", "2i", 0.1264, 0.1212, 0.1234], ["Fe", "2i", 0.1265, 0.6253, 0.6255], ["Fe", "2i", 0.3752, 0.8766, 0.8755], ["Fe", "2i", 0.3772, 0.8766, 0.3738], ["Fe", "2i", 0.3807, 0.3736, 0.3742], ["Ga", "1h", 0.5, 0.5, 0.5], ["Ga", "2i", 0.0922, 0.0954, 0.7231], ["Ga", "2i", 0.1274, 0.6223, 0.1241], ["Ga", "2i", 0.1481, 0.1625, 0.5282], ["Ga", "2i", 0.2514, 0.2519, 0.2489], ["Ga", "2i", 0.3363, 0.3557, 0.9708], ["Ga", "2i", 0.4061, 0.3998, 0.7806], ["O", "2i", 0.0442, 0.5605, 0.813], ["O", "2i", 0.0488, 0.0801, 0.818], ["O", "2i", 0.0602, 0.0837, 0.3089], ["O", "2i", 0.0639, 0.5513, 0.3109], ["O", "2i", 0.1675, 0.1976, 0.9374], ["O", "2i", 0.1797, 0.1894, 0.4337], ["O", "2i", 0.1827, 0.7021, 0.9397], ["O", "2i", 0.209, 0.6702, 0.4401], ["O", "2i", 0.3013, 0.3253, 0.066], ["O", "2i", 0.3061, 0.8029, 0.0619], ["O", "2i", 0.309, 0.8063, 0.5607], ["O", "2i", 0.3107, 0.3309, 0.5605], ["O", "2i", 0.4166, 0.4447, 0.1874], ["O", "2i", 0.4263, 0.4374, 0.686], ["O", "2i", 0.4282, 0.9543, 0.1909], ["O", "2i", 0.4505, 0.9188, 0.6928]], "relaxed_in": "r²SCAN+U (U = 2.5 eV on Fe)", "starting_structure": "a calculated one from the Materials Project"}, "ground_state": {"method": "r²SCAN+U", "program": "dft", "energy_above_hull_meV_per_atom": 16, "magnetic_order": "ferrimagnetic", "kind_of_order_is_decided_in_this_method": false}, "notes_on_the_results": {"notes": ["Electrons, whose edge lies at the zone-boundary point k = (0.5, 0, 0.5): 1.84 mₑ at 2° from a, 26.1 at 5° from the normal to the ac plane and over 100000 normal to the ab plane, with a harmonic mean of 5.15. Their density-of-states mass, that of one band with both spins which would hold as many carriers as all their valleys do, is 4.47 mₑ. At the edge's own wavevector, the next band of its spin lies 0.43 eV higher. Among the states within 0.1 eV of the edge, that vertical distance falls to about 0.08 eV. The other spin's edge lies about 0.01 eV higher.", "Holes, whose edge lies at the zone-boundary point k = (0, 0.5, 0.5): 4.64 mₑ at 7° from [1−10], 28.1 at 6° from [110] and 910 normal to the ab plane, with a harmonic mean of 11.9. Their density-of-states mass, that of one band with both spins which would hold as many carriers as all their valleys do, is 4.86 mₑ. At the edge's own wavevector, the next band of its spin lies 0.19 eV lower. Among the states within 0.1 eV of the edge, that vertical distance falls to about 0.03 eV. The other spin's edge lies about 0.06 eV lower.", "The gap of these bands, 0.62 eV, is well under HSE06's, 1.04, but HSE06 can overstate the gaps of such compounds, so either may be the nearer.", "The remaining notes are on the crystal's structure and ground state.", "The crystal's relaxation began in space group C2/m with 56 atoms in the primitive cell, and didn't keep that symmetry.", "The magnetic order is undecided, since the lowest states are too close to rank with confidence.", "The gap depends on the order: in r²SCAN+U and on the same k-points, another state, with a net moment of 47.0 μB per formula unit, has a gap that is 0.07 eV narrower."], "on_the_method": {"known_error": "We have no test on magnets or on bands as narrow as its electrons' and holes', whose masses depend strongly on the functional and the U, and whose real carriers often hop as small polarons."}}, "run_times": {"this_property": ["r²SCAN+U single point with band energies, 8 runs (56 atoms, 84 k-points, spin-polarised): from 4.5 min (bands at 58 k-points) to 20 min (bands at 160 k-points) on 16 vCPUs (Intel Xeon), summing to 90 min.", "BoltzTraP2, band interpolation and Boltzmann transport (56 atoms, 16 bands, 312 irreducible k-points): 6 s on 4 vCPUs (Intel Xeon).", "Together these used 24 vCPU-hours."]}}